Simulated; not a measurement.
{"conductor": "TaN (WC type)", "boundary": "(20-21) twin boundary", "disorientation_deg": 48, "series": ["The resistance of grain boundaries in TaN (WC type): twins by 180° on planes through [1-210]", "The resistance of grain boundaries in TaN (WC type): twins by 180° about the boundary's normal", "The resistance of the (20-21) twin boundary in WC type conductors"], "method": "Landauer transmission at zero bias between two semi-infinite perfect crystals, from plane-wave PAW DFT in our DFT code, in r²SCAN, PBEsol, LAK (the meta-GGA of Lebeda, Aschebrock and Kümmel) and PBEsol+SOC (with spin–orbit coupling), all on one structure. The junction's potential comes from a slab of 118 atoms, with about 25 Å or more of each crystal, k-points that span 57 Å or more, Fermi–Dirac occupations at 300 K and no search for lower electronic states. Each crystal's potential comes from a bulk run of its own. The plane waves fade out smoothly around 510 eV in r²SCAN, 480 eV in PBEsol, 570 eV in LAK and 480 eV in PBEsol+SOC. The conductance per area, G, is averaged over the electrons' energies at 300 K, with the atoms at rest, and is summed over 1,023 inequivalent k-points in r²SCAN, which the program refined. With G₁ and G₂ the perfect crystals' ballistic conductances, the specific resistance is 1/G − (1/G₁ + 1/G₂)/2, a formula that takes the arriving electrons' directions to be randomised. 1 fΩ m² is 10⁻¹⁵ Ω m². In r²SCAN, PBEsol, LAK and PBEsol+SOC we left out the program's second self-consistent run, at 300 K and on refined k-points.", "structure_found_by": "The clean boundary is flat, ordered and at 0 K. 9,080 trials on interatomic potentials, ranked by the learned potential PET-MAD, proposed its forms, at the crystal's own composition. r²SCAN relaxed the best in a periodic bicrystal, whose boundaries are about 14 Å apart, and this is the lowest that ended soundly, or the simplest that ties with it. It was then set between two perfect crystals at r²SCAN's lattice, which were held at the offset of that bicrystal's grains, and r²SCAN relaxed the 20 Å between them again, in a slab with about 7 Å or more of each.", "tests": "On 15 ordered grain boundaries in 11 conductors, 25 Å of each crystal in the slab changed the resistance by at most 0.5%. Relaxing a region about 10 Å thicker around each of those boundaries changed its resistance by at most 2%. As a second code, SIESTA with TBtrans repeated 200 of our smaller ordered boundaries in PBEsol, on the same structures and by the same formula. Of those, 95 had a guest, and 183 were drawn at random. It gave no result on 2 more. Our DFT code's whole resistance differed from SIESTA's by a median 1.3%, and by at most 20%.", "lab_check": "We found no usable measurement of the resistance of a boundary or fault in such a compound. On elemental metals' clean boundaries this method missed its lab check, as in earlier studies, since real polycrystals resisted up to several times as much.", "doubts": ["Some of these results are doubtful; see the notes after them."], "results": {"r²SCAN": {"specific_resistance_fOhm_m2": 85.0, "conductance_per_fOhm_m2": 0.008691, "perfect_crystal's_ballistic_conductance_per_fOhm_m2": 0.0333, "percent_of_channels_reflected": 73.9, "program's_estimate_of_the_k_sum's_error_in_the_conductance_percent": 1.0}, "PBEsol": {"specific_resistance_fOhm_m2": 52.6, "conductance_per_fOhm_m2": 0.01325, "perfect_crystal's_ballistic_conductance_per_fOhm_m2": 0.0437, "percent_of_channels_reflected": 69.7, "program's_estimate_of_the_k_sum's_error_in_the_conductance_percent": 1.0}, "LAK": {"specific_resistance_fOhm_m2": 105, "conductance_per_fOhm_m2": 0.007055, "perfect_crystal's_ballistic_conductance_per_fOhm_m2": 0.0274, "percent_of_channels_reflected": 74.3, "program's_estimate_of_the_k_sum's_error_in_the_conductance_percent": 1.0}, "PBEsol+SOC": {"specific_resistance_fOhm_m2": 121, "conductance_per_fOhm_m2": 0.005578, "perfect_crystal's_ballistic_conductance_per_fOhm_m2": 0.0171, "percent_of_channels_reflected": 67.3, "program's_estimate_of_the_k_sum's_error_in_the_conductance_percent": 0.9}}, "range_across_methods_as_percent_of_their_mean": 74.9, "resistivity_that_one_such_boundary_across_a_line_every_10_nm_would_add_uOhm_cm": {"r²SCAN": 850, "PBEsol": 526, "LAK": 1050, "PBEsol+SOC": 1210}, "copper_calculated_likewise": {"boundary": "Σ5 (210)[001] symmetric tilt boundary", "specific_resistance_fOhm_m2": {"r²SCAN": 0.142, "PBEsol": 0.14, "LAK": 0.146}, "this_boundary's_over_that": {"r²SCAN": 600, "PBEsol": 380, "LAK": 720}}, "the_boundary": {"about": "In r²SCAN, for the clean boundary in the periodic bicrystal. A bond joins unlike atoms within 2.78 Å. An atom is disturbed if its neighbours lie, as a root mean square, over a tenth of the shortest bond from their places in either grain.", "lattice_constants_A": [2.937, 2.937, 2.885], "energy_J_m2": 2.651, "excess_volume_A3_per_A2": 0.7, "repeat's_area_A2": 18.5, "the_boundary's_plane_is": "no mirror or glide plane", "disturbed_atoms_per_nm2": 59.4, "net_bonds_missing_per_nm2": 21.6, "shortest_distances_A": {"bicrystal": {"N–N": 2.75, "N–Ta": 2.06, "Ta–Ta": 2.88}, "bulk": {"N–N": 2.88, "N–Ta": 2.23, "Ta–Ta": 2.88}}}, "its_electrons": {"method": "r²SCAN", "percent_reflected_at_0.15_eV_below_the_Fermi_level_at_it_and_0.15_eV_above": [53, 75, 92], "least_and_most_Bader_charge_e": {"between_the_crystals": {"N": [-1.73, -1.65], "Ta": [1.32, 1.94]}, "in_the_lower_crystal": {"Ta": 1.66, "N": -1.66}}}, "structure": {"repeat_in_the_plane_A": [[2.9365, 0.0, 0.0], [-1.4683, 6.3051, 0.0]], "lower_crystal": {"fills_the_heights_below_A": 3.278, "vectors_A": [[-2.9365, 0.0, 0.0], [-1.4683, -6.3051, 0.0], [0.0, -2.6397, 1.1635]], "atoms_A": [["Ta", 0.0, 0.605, 6.284], ["N", 0.0, -0.031, 8.417]]}, "atoms_between_A": [["N", 1.468, 4.222, 3.766], ["Ta", 0.0, 5.884, 3.957], ["N", 1.468, 1.584, 4.927], ["Ta", 0.0, 3.246, 5.122], ["N", 0.0, 5.249, 6.093], ["Ta", 0.0, 0.606, 6.284], ["N", 0.0, 2.616, 7.253], ["Ta", 1.468, 4.277, 7.456], ["N", 1.468, 6.256, 8.431], ["Ta", 1.468, 1.637, 8.606], ["N", 1.468, 3.668, 9.573], ["Ta", 0.0, 5.307, 9.813], ["N", 1.468, 1.049, 10.641], ["Ta", 0.0, 2.637, 10.941], ["N", 0.0, 4.609, 11.876], ["Ta", 1.468, 0.28, 12.553], ["N", 0.0, 1.984, 12.987], ["Ta", 1.468, 3.79, 13.21], ["Ta", 0.0, 1.372, 15.087], ["N", 1.468, 3.053, 15.133], ["N", 1.468, 5.816, 16.201], ["Ta", 0.0, 4.128, 16.223], ["N", 0.0, 2.104, 17.261], ["Ta", 1.468, 0.432, 17.467], ["N", 0.0, 4.728, 18.42], ["Ta", 1.468, 3.076, 18.601], ["N", 1.468, 1.072, 19.595], ["Ta", 1.468, 5.704, 19.787], ["N", 1.468, 3.7, 20.754], ["Ta", 0.0, 2.042, 20.943], ["N", 0.0, 0.036, 21.922], ["Ta", 0.0, 4.677, 22.112], ["N", 0.0, 2.673, 23.086], ["Ta", 1.468, 1.011, 23.276]], "upper_crystal": {"fills_the_heights_above_A": 23.764, "vectors_A": [[2.9365, 0.0, 0.0], [1.4683, 6.3051, 0.0], [0.0, 2.6397, 1.1635]], "atoms_A": [["Ta", 1.468, 5.701, 19.788], ["N", 1.468, 6.337, 21.922]]}}, "notes_on_the_results": {"doubts": ["Few or none of the search's random starts led straight to this form, so a lower one may well exist.", "In r²SCAN, PBEsol, LAK and PBEsol+SOC: a crystal has few channels. ", "In PBEsol+SOC: the program warned of cutoff below recommended."]}, "run_times": ["r²SCAN relaxation between two leads, in our DFT code (58 atoms): 18 s on one H100.", "r²SCAN transmission in our DFT code (118 atoms): 138 s on one H100.", "PBEsol transmission in our DFT code (118 atoms): 116 s on one H100.", "LAK transmission in our DFT code (118 atoms): 129 s on one H100.", "PBEsol+SOC transmission in our DFT code (118 atoms): 680 s on one H100."]}